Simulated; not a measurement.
{"formula": "Ti3VC2As2", "space_group": "P3m1", "property": "electric field gradients and quadrupole couplings", "method": {"name": "r²SCAN", "program": "dft", "known_error": "In our tests on 74 crystals, 83 quadrupole couplings of various elements lay typically 10% from the measured ones, and within 25% four times in five, though small ones can be far off."}, "notes": ["The gradients are for atoms at rest. Vzz is the tensor's principal value of largest size. A coupling is the size of eQVzz/h, for the isotope's tabulated quadrupole moment Q (Stone, IAEA, INDC(NDS)-0833, 2021). A site's number counts its element's sites in the structure's order."], "caution": "Some of these results are doubtful; see the notes after them.", "values": {"sites": {"Ti1": {"Vzz_1e21_V_per_m2": 0.75, "asymmetry": 0.0, "isotope": "49Ti", "quadrupole_coupling_size_MHz": 4.46, "highest_NQR_line_MHz": 0.956}, "Ti2": {"Vzz_1e21_V_per_m2": 0.11, "asymmetry": 0.0, "isotope": "49Ti", "quadrupole_coupling_size_MHz": 0.685, "highest_NQR_line_MHz": 0.147}, "Ti3": {"Vzz_1e21_V_per_m2": 0.43, "asymmetry": 0.0, "isotope": "49Ti", "quadrupole_coupling_size_MHz": 2.54, "highest_NQR_line_MHz": 0.545}, "V": {"Vzz_1e21_V_per_m2": -0.97, "asymmetry": 0.0, "isotope": "51V", "quadrupole_coupling_size_MHz": 1.22, "highest_NQR_line_MHz": 0.261}, "C1": {"Vzz_1e21_V_per_m2": 0.16, "asymmetry": 0.0}, "C2": {"Vzz_1e21_V_per_m2": 0.15, "asymmetry": 0.0}, "As1": {"Vzz_1e21_V_per_m2": -10.6, "asymmetry": 0.0, "Vzz_axis": "along c", "isotope": "75As", "quadrupole_coupling_size_MHz": 79.9, "highest_NQR_line_MHz": 39.9}, "As2": {"Vzz_1e21_V_per_m2": -11.1, "asymmetry": 0.0, "Vzz_axis": "along c", "isotope": "75As", "quadrupole_coupling_size_MHz": 83.3, "highest_NQR_line_MHz": 41.7}}}, "structure": {"cell": {"a": 3.178, "c": 11.754}, "sites": [["Ti", "1a", 0, 0, 0], ["Ti", "1a", 0, 0, 0.3168], ["Ti", "1b", "1/3", "2/3", 0.5109], ["V", "1b", "1/3", "2/3", 0.8175], ["C", "1c", "2/3", "1/3", 0.4136], ["C", "1c", "2/3", "1/3", 0.9053], ["As", "1a", 0, 0, 0.6701], ["As", "1b", "1/3", "2/3", 0.1593]], "relaxed_in": "r²SCAN", "starting_structure": "a calculated one from the Open Quantum Materials Database"}, "ground_state": {"method": "r²SCAN", "program": "dft", "energy_above_hull_meV_per_atom": 7, "magnetic_order": "none"}, "notes_on_the_results": {"notes": ["By Löwdin's projections, As1's p orbital along the axis of Vzz holds 1.36 electrons, and the two across it 1.20 each on average; As2's p orbital along the axis of Vzz holds 1.38 electrons, and the two across it 1.21 each on average. These counts move charge from anions to cations, so they compare only between sites with like neighbours, and to about 0.03 electron. In our tests an imbalance of under 0.2 electron followed the gradient poorly.", "At Ti1, Ti2, Ti3, V, C1 and C2, a coarser mesh of k-points may change the gradient by up to a quarter, or by 0.04 × 10²¹ V/m² where it is small."]}, "run_times": {"this_property": ["r²SCAN single point with electric field gradients, 2 runs (8 atoms): 21 s (2,178 k-points) and 25 s (4,500 k-points) on 16 vCPUs (AMD EPYC).", "r²SCAN single point (8 atoms, 972 k-points): 24 s on 4 vCPUs (AMD EPYC).", "Together these used 14 vCPU-minutes."]}}